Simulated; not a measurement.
{"formula": "Sr2WO5", "space_group": "Pnma", "property": "surface energy and band edges", "of": {"face": "(1 0 0)", "termination": "half a plane of O, with Sr at 0.15 Å beneath it as cut"}, "method": {"name": "r²SCAN on a slab, with HSE06 for the band edges that are marked so", "program": "dft", "known_error": "In our tests on ten faces, ionisation energies were on average 0.4 eV off in HSE06 and 0.8 in r²SCAN, and up to 1.1 and 1.7 too low (MgO), and seven faces' affinities 0.3 and 0.4 eV off on average, and up to 0.9 and 1.2; the surface energy is untested."}, "notes": ["The cut leaves half of one plane on each side, and a face that ends in a whole plane can have very different values.", "The cut breaks 26.3 Sr–O (2.45 to 2.89 Å) and 3.3 W–O (2.06 Å) bonds per nm², for the two new faces together.", "The slab is bare and stoichiometric. A learned potential (PET-OMat) chose its cut and starting positions, from which r²SCAN relaxed it, with its middle held. A reconstruction may have been missed.", "The values leave out spin–orbit coupling.", "The remaining notes are on the crystal's structure and ground state.", "A real form can lie above another if it is made at high pressure or temperature. DFT can also misrank two forms, as r²SCAN puts rutile above anatase, and hcp Co above bcc.", "In a wide-gap oxide of Ti, V, Nb, Ta, Mo or W, the gap in r²SCAN is typically 0 to 15% below the measured edge of absorption, by our tests."], "caution": "Some of these results are doubtful; see the notes after them.", "values": {"surface_energy_J_per_m2": 0.77, "ionisation_energy_eV": 5.43, "electron_affinity_eV": 2.09, "ionisation_energy_hse06_eV": 6.17, "electron_affinity_hse06_eV": 1.81, "gap_at_face_eV": 3.34, "tensile_surface_stress_averaged_over_directions_N_per_m": -0.1, "outer_atoms_move_out_from_slab_middle_A": {"O": -0.41}}, "structure": {"cell": {"a": 7.21, "b": 5.548, "c": 10.946}, "sites": [["Sr", "4c", 0.021, 0.25, 0.2166], ["Sr", "4c", 0.3173, 0.25, 0.9149], ["W", "4c", 0.3124, 0.25, 0.5644], ["O", "4a", 0, 0, 0], ["O", "4c", 0.227, 0.25, 0.3955], ["O", "4c", 0.4594, 0.25, 0.7042], ["O", "8d", 0.1605, 0.002, 0.61]], "relaxed_in": "r²SCAN", "starting_structure": "a calculated one from the Materials Project", "slab": {"atoms": 96, "thickness_A": 21.6, "surface_cell": {"a": 5.55, "b": 10.95, "gamma": 90.0}}}, "ground_state": {"method": "r²SCAN", "program": "dft", "energy_above_hull_meV_per_atom": 13, "magnetic_order": "none"}, "notes_on_the_results": {"notes": ["Relaxed in a learned potential, the crystal itself gains a little by distorting, which may have lowered this surface energy by up to 0.06 J/m².", "Another cut of this face gives 0.72 J/m².", "The remaining notes are on the crystal's structure and ground state.", "The crystal lies 13 meV per atom above another structure of this formula, one from our own calculations in space group C2/m."]}, "run_times": {"this_property": ["The learned potential PET-OMat, first guess at the structure, which DFT may not use (32 atoms): 9 s on 4 vCPUs (Intel Xeon).", "The learned potential PET-OMat, screening and relaxations of candidate slabs, 3 runs (at most 128 atoms): from 3.6 min (1 face) to 20 min (13 faces) on 16 vCPUs (AMD EPYC), summing to 33 min.", "r²SCAN relaxation in a fixed cell, 8 runs (cell with vacuum): from 19 s (32 atoms, 9 k-points, 6 steps) to 99 s (96 atoms, 6 k-points, 9 steps) on 16 vCPUs (AMD EPYC), summing to 6.9 min.", "r²SCAN single point, 6 runs: from 20 s (32 atoms, 36 k-points) to 41 s (32 atoms, 12 k-points, cell with vacuum) on 4 vCPUs (AMD EPYC), summing to 2.8 min.", "r²SCAN single point, 9 runs (cell with vacuum): from 20 s (64 atoms, 6 k-points) to 61 s (96 atoms, 8 k-points) on 16 vCPUs (AMD EPYC), summing to 5.7 min.", "r²SCAN single point with band energies, 4 runs (cell with vacuum): from 73 s (64 atoms, 12 k-points, bands at 22 k-points) to 2.3 min (96 atoms, 8 k-points, bands at 18 k-points) on 16 vCPUs (AMD EPYC), summing to 7.5 min.", "r²SCAN single point with band energies, 2 runs (32 atoms, bands at 1 k-point): 16 s (18 k-points) and 18 s (16 k-points) on 4 vCPUs (AMD EPYC).", "HSE06 single point with band energies (32 atoms, 18 k-points, bands at 3 k-points): 41 s on 16 vCPUs (AMD EPYC).", "HSE06 single point, 4 runs (cell with vacuum): from 3.1 min (32 atoms, 6 k-points) to 24 min (64 atoms, 3 k-points) on 16 vCPUs (AMD EPYC), summing to 70 min.", "Together these used 33 vCPU-hours.", "These runs were for 4 cuts of its faces together."]}}